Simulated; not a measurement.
{"formula": "LaCuIn", "space_group": "P-62m", "property": "vacancy", "of": {"defect": "In vacancy", "ends_as": "Cu on In's site beside a vacancy of Cu", "charge": 0}, "method": {"name": "r²SCAN supercell, relaxed in a fixed cell", "program": "dft", "known_error": "In 25 pure metals the vacancy's energy was 0.3 eV from the measured one on average and up to 1.1 eV off; no alloy or metallic compound was checked, and of magnetic compounds only two oxides, whose O vacancies were 0.3 and 0.9 eV too high."}, "notes": ["Those differ slightly, which adds to the error of any difference between the runs, and can by itself fail a check.", "It is in a supercell of 54 atoms that repeats every 11.4 Å.", "In the compound the chemical potential of In is at most its element's, and wherever it is lower, the vacancy costs less by as much."], "caution": "Some of these results are doubtful; see the notes after them.", "values": {"formation_energy_with_its_atom_put_in_its_element_eV": 1.69, "the_same_with_no_atom_moved_eV": 2.33, "element_as": "tetragonal In (space group I4/mmm)", "change_of_net_moment_muB": null}, "structure": {"cell": {"a": 7.578, "c": 4.257}, "sites": [["La", "3f", 0.4182, 0, 0], ["Cu", "1a", 0, 0, 0], ["Cu", "2d", "1/3", "2/3", 0.5], ["In", "3g", 0.7598, 0, 0.5]], "relaxed_in": "r²SCAN", "starting_structure": "a calculated one from the Open Quantum Materials Database"}, "ground_state": {"method": "r²SCAN", "program": "dft", "energy_above_hull_meV_per_atom": 2, "magnetic_order": "none"}, "notes_on_the_results": {"notes": ["Relaxing moves the nearest atoms: 4 Cu by 0.01 to 2.64 Å inwards; 2 In by 0.05 Å inwards on average; 2 La by 0.09 Å inwards. That counts only the distance from the site, and the whole move is up to 3.25 Å. One Cu atom moves into the empty site and leaves its own, so the defect is an antisite beside a vacancy of Cu. The distances that shorten by 0.4 Å or more, to under 3.6 Å, are 2 Cu–La from 5.81 to 3.23 Å, 2 Cu–Cu from 4.87 to 2.66 Å, 1 Cu–In from 6.02 to 2.86 Å, 1 Cu–In from 4.74 to 3.00 Å and 1 Cu–Cu from 4.37 to 2.89 Å.", "A learned potential (PET-OMat) gave DFT its first guess, and found no other low minimum by pushing the atoms around this vacancy. The potential also relaxed nearby atoms of other elements into the empty site. Only its lowest result was a further starting structure for DFT, with one Cu moved in from 2.9 Å away. That led to the lowest form. A form with the site still empty could persist behind a barrier, which wasn't calculated. Such a search can miss a still lower form. Also relaxed: the same site from its first guess, 0.44 eV higher (its largest move is Cu's 0.17 Å).", "It came out with a moment of 0.7 μB, which isn't settled, since r²SCAN gives false moments to some non-magnetic metals."]}, "run_times": {"this_property": ["The learned potential PET-OMat, relaxations of a supercell with a vacancy (53 atoms, 1 defect position): 31 s on 16 vCPUs (AMD EPYC).", "r²SCAN relaxation in a fixed cell (53 atoms, 3×3×3 k-mesh, 4 steps): 1.7 min on 16 vCPUs (AMD EPYC).", "r²SCAN single point, 4 runs (53 atoms): from 68 s (3×3×3 k-mesh) to 9.4 min (3×3×3 k-mesh, spin-polarised) on 16 vCPUs (AMD EPYC), summing to 22 min.", "r²SCAN single point, 2 runs (9 atoms): 17 s (162 k-points) and 59 s (750 k-points) on 4 vCPUs (AMD EPYC).", "r²SCAN relaxation in a fixed cell, 3 runs (3×3×3 k-mesh, 4 steps): from 5.0 min (54 atoms) to 13 min (53 atoms, spin-polarised) on 16 vCPUs (Intel Xeon), summing to 26 min.", "r²SCAN single point, 4 runs (53 atoms, 3×3×3 k-mesh, spin-polarised): 22 to 44 min each on 16 vCPUs (Intel Xeon), summing to 1.9 h.", "r²SCAN single point (53 atoms, 5×5×5 k-mesh, spin-polarised): 75 min on 32 vCPUs (Intel Xeon).", "Together these used 83 vCPU-hours.", "Its runs, timed or not, include those on the perfect crystal, but not any shared ones behind its element's energy.", "Besides those, the learned potential PET-OMat, relaxations with an atom of another element moved into the empty site: 8 min on 16 vCPUs (AMD EPYC), for 64 vacancies at once."]}}